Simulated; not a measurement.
{"formula": "Pd", "space_group": "P6_3/mmc", "property": "magnetocrystalline anisotropy and orbital moments", "method": {"name": "r²SCAN with spin–orbit coupling, in the projected form, by second variation, summed by tetrahedra", "program": "dft", "known_error": "On 20 ferromagnetic metals in our tests, given their measured structures and orders, it had the measured easy direction for 16 and the anisotropy constant within a factor of two for 10, but another order can reverse its sign. r²SCAN has no unique form for spins that can tilt. On 60 random magnets with small cells, in the DFT code but with smearing, older PAW data and coarser k-meshes, the spin–orbit part in its multicollinear form, which we trust less, differed from the projected form's by a median of 21%, and had the other sign for 6. In the projected form, second variation came within 10% of self-consistent runs for 56 of the 58 of those that had both."}, "notes": ["The anisotropy is for 0 K, and includes the dipolar energy. We haven't tested the orbital moments against measurements."], "caution": "The crystal's structure or ground state is in some doubt; see the notes after the results.", "structure": {"cell": {"a": 2.749, "c": 4.594}, "sites": [["Pd", "2c", "1/3", "2/3", 0.25]], "relaxed_in": "r²SCAN", "starting_structure": "a calculated one from the Open Quantum Materials Database"}, "values": {"anisotropy_constant_MJ_per_m3": -3.49, "anisotropy_energy_meV_per_magnetic_atom": -0.33, "easy_plane_at_right_angles_to": "c", "direction_is_clear_of_the_k_point_error": true, "field_that_turns_it_out_of_the_plane_T": 25, "spin_magnetisation_T": 0.35, "orbital_moments_μB": {"spins along c": {"Pd": 0.062}, "spins along [120]": {"Pd": 0.063}}}, "ground_state": {"method": "r²SCAN", "program": "dft", "energy_above_hull_meV_per_atom": 33, "magnetic_order": "ferromagnetic"}, "notes_on_the_results": {"notes": ["Spin–orbit coupling is added to the collinear state by second variation. In r²SCAN the spin moments within atomic spheres are Pd 0.47 μB.", "The spins lie in the plane at right angles to c. Along c they cost 0.328 meV per magnetic atom more, so K = −3.49 MJ/m³, to within about 0.27 from the k-points and how they are summed.", "In meV per magnetic atom, the energy along [120] less that along c is made of −0.300 from spin–orbit coupling in second variation with smearing, −0.028 from removing the smearing and +0.000 from the dipolar fields between the atoms (without a sample's shape). Half the change in each element's spin–orbit energy is Pd −0.310. That would add up to the first part if second order were exact.", "Orbital moments are means over a site's atoms, projected on orthogonalised (Löwdin) atomic orbitals, in second variation, and positive where parallel to the atom's spin.", "It counts as an easy plane, so no magnetic hardness is given.", "The dipolar part is summed over the spin density of the run without spin–orbit coupling. It leaves out each atom's field on itself, taking an atom to be all the points that lie nearest to it.", "In its projected form, r²SCAN sees the spin density only along the direction that is being tested, so a tilt of the spins away from that direction has no exchange field.", "The finest k-mesh has 10,976 points. The directions' energies are summed on it by tetrahedra, which have no smearing but converge more slowly with the k-mesh. The density, the spin and orbital moments and the elements' shares have a Gaussian smearing of 0.1 eV. The PAW data and the cutoff, of 429 eV, are the defaults of the DFT code.", "The remaining notes are on the crystal's structure and ground state.", "The crystal's relaxation began in space group Cmcm with 2 atoms in the primitive cell, and ended within 0.03 Å of the higher symmetry of space group P6_3/mmc.", "Another structure of this formula, a measured one (COD 9008478) in space group Fm-3m, lies 33 meV per atom below the crystal.", "DFT often gives a metal weak moments that the real one lacks, so this one's may not be real."]}, "run_times": {"this_property": ["r²SCAN single point (2 atoms, 1,372 k-points, spin-polarised): 6 s on 4 vCPUs (Intel Xeon).", "NumPy and SciPy, dipolar sum over the spin density: 1 s on 4 vCPUs (Intel Xeon).", "r²SCAN single point with force-theorem magnetic anisotropy, continued from the converged state (2 atoms, 1,372 k-points, 10,976-point k-mesh for the non-self-consistent bands, spin-polarised): 38 s on 4 vCPUs (Intel Xeon).", "Together these used 3.0 vCPU-minutes."]}}